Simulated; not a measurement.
{"formula": "C20H15NS", "space_group": "P2_1", "property": "refractive index and optical absorption", "method": {"name": "r²SCAN+rVV10 by independent particles, moved to HSE06's gap, without excitons, local fields, phonons or spin–orbit coupling", "program": "dft", "known_error": "In our tests on three crystals of molecules or rare-gas atoms the refractive index was 6 to 9% too high, partly because their relaxed cells are denser than the measured ones."}, "notes": ["Local fields, which are strong in a molecule or a molecular ion, would lower the index most along its bonds, and can halve the birefringence.", "The onsets rest on HSE06's gap, which is too narrow in such crystals, and leave out excitons, which lower a real edge and so take back much of that error, or reverse it. In our two tests, that gap lay 0.3 and 0.4 eV above the measured edge of absorption.", "Coordinates of k are in the reciprocal axes of the conventional cell.", "The remaining notes are on the crystal's structure and ground state.", "In a crystal of molecules, the gap in r²SCAN+rVV10 was typically 35 to 45% narrower than by G₀W₀ in our tests."], "values": {"refractive_index_at_long_wavelengths": 1.92, "electronic_permittivity": 3.7, "refractive_index_at_589_nm": 2.03, "refractive_index_at_589_nm_by_polarisation": {"along b": 1.79, "at 21° from a": 1.99, "at 30° from c": 2.28}, "birefringence_at_long_wavelengths": 0.387, "birefringence_at_589_nm": 0.497, "abbe_number": 9.9, "onset_of_direct_absorption_at_1_per_μm_eV": 3.41, "onset_above_band_gap_eV": 0.06, "onset_of_direct_absorption_at_10_per_μm_eV": 3.41, "direct_absorption_at_589_nm_per_μm": 0, "efficiency_of_an_ideal_solar_cell_0.5_μm_thick_by_direct_absorption_percent": 1.6}, "structure": {"cell": {"a": 6.02, "b": 7.412, "c": 16.51, "beta": 98.57}, "sites": [["C", "2a", 0.0076, 0, 0.2662], ["C", "2a", 0.0188, 0.8868, 0.1943], ["C", "2a", 0.0328, 0.6808, 0.0527], ["C", "2a", 0.0855, 0.6909, 0.6372], ["C", "2a", 0.1091, 0.1013, 0.3955], ["C", "2a", 0.1507, 0.6285, 0.7185], ["C", "2a", 0.1589, 0.1807, 0.9094], ["C", "2a", 0.1438, 0.1923, 0.5403], ["C", "2a", 0.1667, 0.283, 0.8395], ["C", "2a", 0.2131, 0.882, 0.1571], ["C", "2a", 0.219, 0.7807, 0.0867], ["C", "2a", 0.2399, 0.1132, 0.4765], ["C", "2a", 0.2627, 0.203, 0.6188], ["C", "2a", 0.3402, 0.6991, 0.7736], ["C", "2a", 0.3214, 0.3474, 0.1812], ["C", "2a", 0.3985, 0.3216, 0.1081], ["C", "2a", 0.4214, 0.5575, 0.4273], ["C", "2a", 0.4603, 0.0469, 0.4939], ["C", "2a", 0.4806, 0.1353, 0.6356], ["C", "2a", 0.47, 0.2778, 0.2482], ["H", "2a", -0.0267, 0.2432, 0.5281], ["H", "2a", 0.0357, 0.6031, -0.0028], ["H", "2a", 0.1682, 0.7961, 0.6076], ["H", "2a", 0.1842, 0.263, 0.6671], ["H", "2a", 0.1629, 0.4125, 0.1861], ["H", "2a", 0.2896, 0.8969, 0.3434], ["H", "2a", 0.3026, 0.0995, 0.9344], ["H", "2a", 0.3172, 0.2826, 0.8107], ["H", "2a", 0.2525, 0.5028, 0.4149], ["H", "2a", 0.3563, 0.9636, 0.1823], ["H", "2a", 0.3699, 0.7819, 0.058], ["H", "2a", 0.3183, 0.3575, 0.0474], ["H", "2a", 0.4298, 0.6379, 0.3022], ["H", "2a", 0.4395, 0.2832, 0.3111], ["H", "2a", 0.4581, 0.4877, 0.554], ["N", "2a", 0.1639, 0.9886, 0.3354], ["S", "2a", 0.3481, 0.7119, 0.8787]], "relaxed_in": "r²SCAN+rVV10", "starting_structure": "a measured one from the Crystallography Open Database"}, "ground_state": {"method": "r²SCAN+rVV10", "program": "dft", "energy_above_hull_meV_per_atom": 179, "magnetic_order": "none"}, "notes_on_the_results": {"notes": ["Every transition is moved up by 0.64 eV, which makes the least direct gap 3.41 eV, as in HSE06. The band gap in HSE06 is 3.35 eV, and without phonons nothing is absorbed between the two.", "The transition across r²SCAN+rVV10's least direct gap, at a point near k = (0.5, 0.37, 0), is weak: its Kane energy 2|p|²/m is 0.88 eV, as a mean over polarisations. That is summed over the 2 transitions within about 0.03 eV of the lowest. The first transition at that point whose mean Kane energy is 1 eV or more lies 0.38 eV higher. But absorption is strong just above that gap, so the transition across the least direct gap doesn't describe the edge.", "The polarisations' onsets lie close together: their spread, from where one reaches 1 per μm to where all do, is 0.01 eV.", "Up to 10 eV, the mean ε₂, smoothed by 0.1 eV, has 5 peaks, of which the lowest in energy and the most prominent are 4.6 at 3.5 eV, 3.5 at 4.3 eV, 5.2 at 6.0 eV and 1.8 at 9.1 eV.", "The remaining notes are on the crystal's structure and ground state.", "Its volume ends 7% smaller than in the measured structure from which it began. The calculation leaves out thermal and zero-point expansion."]}, "run_times": {"this_property": ["HSE06 single point with band energies (74 atoms, 18 k-points, bands at 7 k-points): 1.9 min on 32 vCPUs (Intel Xeon).", "r²SCAN+rVV10 single point with independent-particle optics (74 atoms, 24 k-points, 12-point k-mesh for the optics, 283 bands, k·p interpolation between the k-points): 89 s on 16 vCPUs (Intel Xeon).", "r²SCAN+rVV10 single point with independent-particle optics (74 atoms, 24 k-points, 1 k-point for the optics, 103 empty bands): 61 s on 16 vCPUs (Intel Xeon).", "Together these used 99 vCPU-minutes."]}}